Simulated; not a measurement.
{"formula": "SrAgAu2Al2", "space_group": "P-3m1", "property": "relaxed structure and formation energy", "method": {"name": "r²SCAN", "program": "our DFT code", "known_error": "On alloys and other crystals with few anions or none in our tests, it missed measured formation enthalpies by 0.05 eV per atom and volumes by 1.5% on average. Its competing phases and elements may have used any of our builds. Put on one zero, their energies agreed within 0.13 meV per atom in nine of ten, but about one magnetic run in fifty ended in another state."}, "notes": ["A learned potential took the relaxation's first steps, and DFT finished it. No distortion of lower symmetry was looked for, except any that an order of spins or orbitals brings, so the crystal may be unstable against one.", "The values with spin–orbit coupling rest on a further run, with no atom moved. All the others leave it out. In our tests on six compounds, our DFT code and VASP differed by 0.01 eV per atom on average in the coupling's effect on the formation energy.", "The hull is built from a list of measured and predicted phases of these elements, in the same method. Most of those were relaxed by a learned potential and then loosely by DFT, which in a few left the potential's cell as it was.", "In our tests the cohesive energies of 22 transition metals missed by 0.4 eV per atom on average, and a compound carries its elements' errors in proportion.", "The states at the Fermi level are averaged over about 0.1 eV.", "The formation energy is relative to fcc Sr (ferromagnetic in r²SCAN, unlike the real metal; the moments lower that metal by about 8 meV per Sr atom), fcc Ag, fcc Au and fcc Al.", "Our list of phases has no other structure of this formula, so none was compared."], "values": {"formation_energy_eV_per_atom": -0.555, "energy_above_hull_meV_per_atom": 29, "cohesive_energy_eV_per_atom": 3.67, "band_gap_eV": 0.0, "states_at_fermi_level_per_eV_per_atom": 0.26, "unenhanced_sommerfeld_coefficient_mJ_per_K2_per_mol_of_atoms": 0.61, "density_g_per_cm3": 8.41, "volume_Å3_per_atom": 21.17, "magnetic_order": "none", "formation_energy_with_spin_orbit_eV_per_atom": -0.572, "band_gap_with_spin_orbit_eV": 0.0, "states_at_fermi_level_with_spin_orbit_per_eV_per_atom": 0.28, "dimensions_of_bonding": 3, "is_polar": false, "nearest_neighbours_Å": {"Au–Al": 2.57, "Ag–Al": 2.82, "Sr–Au": 3.38}, "neighbours": {"Sr": "6 Au at 3.38 Å, 6 Al at 3.60 Å and 2 Ag at 3.75 Å", "Ag": "6 Al at 2.82 Å, 6 Au at 2.98 Å and 2 Sr at 3.75 Å", "Au": "4 Al (3 at 2.57 and 1 at 2.74 Å), 3 Ag at 2.98 Å and 3 Sr at 3.38 Å", "Al": "4 Au (3 at 2.57 and 1 at 2.74 Å), 3 Ag at 2.82 Å, 3 Al at 3.52 Å and 3 Sr at 3.60 Å"}, "shortest_distances_of_other_pairs_Å": {"Au–Au": 3.99}, "lowest_mixture_of_other_formulas": [{"formula": "SrAu2Al2", "space_group": "I4/mmm", "share_of_atoms": 0.833, "formation_energy_eV_per_atom": -0.701, "structure_is_from": "OQMD"}, {"formula": "Ag", "share_of_atoms": 0.167}], "energy_above_that_mixture_meV_per_atom": 29}, "structure": {"cell": {"a": 4.42, "c": 7.506}, "sites": [["Sr", "1a", 0, 0, 0], ["Ag", "1b", 0, 0, 0.5], ["Au", "2d", "1/3", "2/3", 0.2953], ["Al", "2d", "1/3", "2/3", 0.661]], "relaxed_in": "r²SCAN", "before_relaxation": {"source": "a calculated one from the Alexandria database", "space_group": "P-3m1", "cell": {"a": 4.457, "c": 7.531}, "sites": [["Sr", "1a", 0, 0, 0], ["Ag", "1b", 0, 0, 0.5], ["Au", "2d", "1/3", "2/3", 0.2921], ["Al", "2d", "1/3", "2/3", 0.6606]]}}, "notes_on_the_results": {"notes": ["No lower state came from starting with parallel spins."]}, "run_times": {"relaxation_and_ground_state": ["The learned potential PET-MAD, first guess at the structure, which DFT may not use (6 atoms): 21 s on 4 vCPUs (AMD EPYC).", "Our DFT code, r²SCAN single point, 5 runs (6 atoms): from 6 s (288 k-points, light settings) to 11 s (847 k-points) on 4 vCPUs (AMD EPYC), summing to 42 s.", "Our DFT code, r²SCAN relaxation (6 atoms, 375 k-points, 4 steps): 12 s on 4 vCPUs (AMD EPYC).", "Our DFT code, r²SCAN relaxation (6 atoms, 847 k-points, 3 steps): 7 s on 16 vCPUs (AMD EPYC).", "Our DFT code, r²SCAN single point with band energies (6 atoms, 450 k-points, bands at 202 k-points): 19 s on 4 vCPUs (AMD EPYC).", "Our DFT code, r²SCAN single point with density of states (6 atoms, 196 k-points, 1,568-point k-mesh for the density of states): 13 s on 4 vCPUs (AMD EPYC).", "Our DFT code, r²SCAN+SOC single point with density of states (6 atoms, 196 k-points, 1,568-point k-mesh for the density of states): 18 s on 16 vCPUs (AMD EPYC).", "Together these used 14 vCPU-minutes."]}}